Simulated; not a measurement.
{"formula": "Sc8C2O", "space_group": "C2/m", "property": "Bader charges", "method": {"name": "r²SCAN, with Bader's analysis of the density", "program": "our DFT code", "known_error": "In our tests on over 100 crystals, our DFT code's and VASP's mean charges of an element differed by 0.01 e in the median, and by about 0.3 e at most, in perchlorates, where our DFT code's match a calculation with all the electrons."}, "notes": ["A Bader charge is not an oxidation state: in a salt it's usually smaller, and in an alloy it also counts how the atoms share the space.", "Our own script averages the atoms' charges, and gives any maximum of the density on a bond between two like atoms of a non-metal or metalloid to those atoms.", "Electrons between the atoms, as in an electride, count as an atom's unless the density has a maximum there."], "caution": "Some of these results are doubtful; see the notes after them.", "structure": {"cell": {"a": 11.241, "b": 6.651, "c": 5.616, "beta": 107.5}, "sites": [["Sc", "4i", 0.1256, 0, 0.7605], ["Sc", "4i", 0.3722, 0, 0.2651], ["Sc", "8j", 0.132, 0.2411, 0.2657], ["C", "4i", 0.2505, 0, 0.5098], ["O", "2a", 0, 0, 0]], "relaxed_in": "r²SCAN", "starting_structure": "a calculated one from the Alexandria database"}, "values": {"mean_charges_e": {"Sc": null, "C": -2.5, "O": -1.58}, "mean_basin_volumes_Å3": {"Sc": 17.5, "C": 19.3, "O": 14.1}, "electrons_outside_the_atoms_per_formula_unit": null}, "ground_state": {"method": "r²SCAN", "program": "our DFT code", "energy_above_hull_meV_per_atom": 91, "magnetic_order": "antiferromagnetic", "kind_of_order_is_decided_in_this_method": false}, "notes_on_the_results": {"notes": ["The density has maxima away from the nuclei, whose 0.81 electrons per formula unit belong to no atom.", "Some are so faint that a small change of the density could remove them. Sc has +0.92 e with them and about +0.82 without, so its charge is not settled.", "The basins leave out 4% of the cell, where the density is under 0.001 electrons per bohr³ or belongs to no atom.", "The remaining notes are on the crystal's structure and ground state.", "The magnetic order is undecided, since the lowest states are too close to rank with confidence. DFT often gives a metal weak moments that the real one lacks, so this one's may not be real."]}, "run_times": {"this_property": ["Our DFT code, r²SCAN single point with Bader charges (22 atoms, 240 k-points, spin-polarised): 1.8 min on 16 vCPUs (AMD EPYC)."]}}